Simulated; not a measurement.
{"formula": "BiTaO4", "space_group": "Pnna", "property": "relaxed structure and ground state", "method": {"name": "r²SCAN", "program": "dft", "spin_orbit_shift_from": {"band gap": "r²SCAN+SOC", "formation energy": "r²SCAN+SOC"}, "in_general": "The crystal is relaxed with density functional theory in a plane-wave PAW code, using r²SCAN, a meta-GGA functional, with spin. DFT starts from a learned potential's guess (PET-MAD or PET-OMat) where that lies near the starting structure, and from the starting structure too where the guess goes far. A few collinear magnetic orders are tried wherever a moment survives, and the relaxation keeps the starting symmetry unless such an order lowers it. All this is at 0 K, for perfectly ordered crystals, without zero-point energy, spin–orbit coupling, a Hubbard U or long-range dispersion forces."}, "structure": {"cell": {"a": 5.66, "b": 11.8, "c": 4.984}, "sites": [["Bi", "4c", 0.25, 0, 0.2209], ["Ta", "4d", 0.6363, 0.25, 0.25], ["O", "8e", 0.0848, 0.0977, 0.9123], ["O", "8e", 0.1435, 0.6959, 0.0059]], "relaxed_in": "r²SCAN", "starting_structure": "a measured one from the Crystallography Open Database", "before_relaxation": {"space_group": "Pnna", "cell": {"a": 5.638, "b": 11.773, "c": 4.961}, "sites": [["Bi", "4c", 0.25, 0, 0.2208], ["Ta", "4d", 0.6371, 0.25, 0.25], ["O", "8e", 0.081, 0.093, 0.906], ["O", "8e", 0.136, 0.697, 0.037]]}}, "values": {"volume_Å3_per_atom": 13.87, "density_g_per_cm3": 9.06, "formation_energy_eV_per_atom": -2.427, "cohesive_energy_eV_per_atom": 6.03, "band_gap_eV": 3.54, "least_direct_gap_eV": 3.57, "formation_energy_with_spin_orbit_eV_per_atom": -2.347, "band_gap_with_spin_orbit_eV": 3.27, "magnetic_order": "none"}, "measured": ["Measured at an unlisted temperature: a = 5.638 Å, b = 11.773 Å and c = 4.961 Å (Lee et al., Journal of Solid State Chemistry 174, 310, 2003; COD 1532721). The relaxed volume is 1.1% larger. In the measured cell, the relaxed fractional coordinates put every atom within 0.16 Å of its measured place."], "notes_on_the_results": {"notes": ["Relaxed BiTaO₄: space group Pnna, 24 atoms in the primitive cell, 13.87 Å³ per atom, 9.06 g/cm³", "Neighbours: Bi has 6 O (2 at 2.14, 2 at 2.32 and 2 at 2.75 Å). Ta has 6 O (2 at 1.89, 2 at 1.99 and 2 at 2.10 Å) [TaO₆ octahedron, uneven bonds, angles 81 to 98°]. O1 has 1 Ta at 1.99 Å and 2 Bi at 2.14 and 2.32 Å. O2 has 2 Ta at 1.89 and 2.10 Å (142° apart) and 1 Bi at 2.75 Å. The shortest Bi–Bi distance is 3.59 Å, Bi–Ta 3.67 Å and Ta–Ta 3.77 Å.", "DFT ends in this structure both from the starting structure and from a learned potential's guess.", "Formation energy: −2.427 eV per atom, from rhombohedral Bi (space group R-3m), bcc Ta (space group Im-3m) and O₂ molecules.", "Magnetism: no moments survive from a start with parallel spins.", "Band gap (r²SCAN): 3.54 eV, indirect, from Γ to a point near k = (0.19, 0, 0). At their nearest, the two edges' k-points lie 0.21 Å⁻¹ apart. The least direct gap is 3.57 eV, at Γ. Here k is in the reciprocal axes of the conventional cell.", "Band gap in r²SCAN, with spin–orbit coupling: 3.27 eV, against 3.54 eV without it. With it the gap is direct, or nearly so.", "In r²SCAN the coupling raises the formation energy by 0.080 eV per atom, to −2.347."]}, "run_times": {"this_calculation": ["r²SCAN single point, 3 runs (24 atoms): from 21 s (18 k-points) to 71 s (24 k-points, spin-polarised) on 4 vCPUs (Intel Xeon), summing to 2.5 min.", "r²SCAN single point (24 atoms, 120 k-points): 6 s on 16 vCPUs (AMD EPYC).", "r²SCAN relaxation, 2 runs (24 atoms): 64 s (16 k-points, 10 steps) and 72 s (24 k-points, 8 steps) on 4 vCPUs (AMD EPYC).", "r²SCAN single point with band energies (24 atoms, 24 k-points, bands at 71 k-points): 33 s on 16 vCPUs (Intel Xeon).", "r²SCAN single point with band energies (24 atoms, 24 k-points, bands at 16 k-points): 44 s on 4 vCPUs (Intel Xeon).", "r²SCAN+SOC single point with band energies, 2 runs (24 atoms, 18 k-points): 47 s (bands at 12 k-points) and 16 min (with a search for the band edges over many further k-points) on 16 vCPUs (AMD EPYC).", "Together these used 4.9 vCPU-hours."]}}